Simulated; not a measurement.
{"material": "amorphous Y₀.₉B₀.₁O₁.₅ on 4H-SiC", "family": "amorphous insulators on GaN and silicon carbide", "design": {"channel": "4H-SiC", "host": "Y", "guest": "B", "share": 0.1, "nitrogen": 0}, "what": "one cell of amorphous Y₀.₉B₀.₁O₁.₅", "formula": "Y36B4O60", "method": "Quenched from the melt with the learned potential PET-MAD, which also gave the vibrations, and relaxed with its cell in r²SCAN (our DFT code). The gap with vibrations is from one snapshot, so its difference from the gap at rest is noisy. A gap is at Γ. It passes over one filled level for every 20 anions, and up to as many empty ones that are spread over fewer than ten atoms. The optical permittivity is from r²SCAN in VASP.", "check_against_measurements": {"summary": "Barriers for holes were compared with 18 photoemission values from three groups, mostly of simple oxides on GaN. A change of insulator within one group's values was 0.63 eV off, against 1.03 eV for predicting no change, but among the metal oxides alone it was hardly better than predicting no change. Barriers for electrons failed the same check (1.6 eV off, no better than no change), and oxynitrides, the interface's own dipole and the other properties are unchecked.", "properties": {"barrier for holes": {"bar": "missed, with an error in a change of 0.63 eV, where 0.5 was allowed and predicting no change gives 1.03", "least_change_taken_as_resolved": "0.65 eV"}}, "failed": {"barrier for electrons": "an error in a change of 1.63 eV, against a bar of 0.50 and 1.60 for predicting no change"}}, "known_limit": "Against 12 measured cases on GaN and SiC, ten of this method's conduction edges were within about 0.8 eV, as often high as low. MgO's was about 3 eV too low, and that of an oxide of Al and Ti 1.5 eV too high. So a change in the barrier for electrons between insulators was no better than predicting none.", "caveats": ["By our own rule, a cell is partly crystallised if its cations' strongest Bragg peak is over half a perfect crystal's. Glassy ones have 0.15 to 0.4 of it, and some lie between.", "The hybrid's gaps of these glasses can miss those of real films by about 2 eV either way. Silica's is 9.9 eV against a measured 8.9 (Afanas'ev and Stesmans, 2000), and MgO's barriers on GaN are 2.3 eV for holes and 0.1 for electrons, against a measured 1.2 and 2.8 (Supardan and colleagues, 2019)."], "quench_ps": 13.8, "partly_crystallised": false, "density_g_cm3": 4.771, "optical_permittivity_zz": 3.622, "gap_ev": {"r2scan": 4.056, "hse06": 5.069, "dielectric_dependent_pbe0": 6.037, "dielectric_dependent_pbe0_with_vibrations": 5.999}, "cations": {"B": {"anions_around": 3.0, "median_bond_angstrom": 1.387}, "Y": {"anions_around": 6.139, "median_bond_angstrom": 2.286}}, "largest_force_left_ev_angstrom": 0.041, "structure_from_learned_potential": {"lattice_angstrom": [[11.361, 0.0, 0.0], [0.0, 11.361, 0.0], [0.0, 0.0, 11.361]], "sites_fractional": [["B", 0.7412, 0.4853, 0.2037], ["Y", 0.2965, 0.2909, 0.0734], ["B", 0.7884, 0.1454, 0.4498], ["Y", 0.4158, 0.9977, 0.2448], ["Y", 0.8364, 0.6354, 0.9554], ["O", 0.937, 0.4436, 0.982], ["O", 0.4795, 0.3285, 0.0483], ["Y", 0.9105, 0.1881, 0.6824], ["O", 0.3028, 0.907, 0.6009], ["O", 0.6796, 0.1611, 0.0033], ["O", 0.7251, 0.3886, 0.1317], ["O", 0.2285, 0.3865, 0.5649], ["O", 0.2312, 0.9804, 0.3253], ["Y", 0.8784, 0.9256, 0.4457], ["O", 0.7726, 0.8104, 0.0944], ["O", 0.046, 0.9332, 0.5251], ["O", 0.5176, 0.8476, 0.1502], ["O", 0.4536, 0.3366, 0.7909], ["Y", 0.1205, 0.0761, 0.8973], ["O", 0.7278, 0.3604, 0.8666], ["Y", 0.0435, 0.4414, 0.8196], ["O", 0.2905, 0.0869, 0.8112], ["B", 0.9692, 0.8807, 0.8945], ["O", 0.06, 0.6992, 0.2523], ["Y", 0.9395, 0.5963, 0.38], ["O", 0.8102, 0.7606, 0.3631], ["Y", 0.7031, 0.7017, 0.5256], ["Y", 0.2857, 0.2521, 0.6977], ["O", 0.979, 0.955, 0.9909], ["O", 0.8295, 0.5679, 0.179], ["O", 0.3599, 0.4715, 0.3112], ["O", 0.3666, 0.7671, 0.8359], ["O", 0.0743, 0.8709, 0.8261], ["Y", 0.627, 0.2066, 0.8028], ["O", 0.554, 0.0616, 0.6922], ["Y", 0.2057, 0.5782, 0.5459], ["Y", 0.4214, 0.8085, 0.4892], ["Y", 0.5525, 0.1313, 0.5065], ["O", 0.2817, 0.7107, 0.3861], ["O", 0.5887, 0.0623, 0.1986], ["Y", 0.0466, 0.3323, 0.4816], ["O", 0.7431, 0.0481, 0.51], ["O", 0.6627, 0.5977, 0.837], ["O", 0.9018, 0.401, 0.3543], ["O", 0.717, 0.2845, 0.6308], ["Y", 0.5923, 0.459, 0.9711], ["Y", 0.1998, 0.051, 0.5195], ["Y", 0.7038, 0.9215, 0.7405], ["O", 0.6123, 0.5337, 0.5929], ["O", 0.5624, 0.7998, 0.6441], ["Y", 0.4941, 0.526, 0.4276], ["O", 0.9518, 0.3758, 0.6629], ["O", 0.6702, 0.5062, 0.3017], ["Y", 0.1899, 0.7091, 0.9041], ["O", 0.1963, 0.1225, 0.0647], ["O", 0.9621, 0.2287, 0.1421], ["O", 0.8664, 0.8334, 0.8505], ["O", 0.561, 0.7056, 0.3935], ["O", 0.5944, 0.6146, 0.0782], ["Y", 0.4968, 0.6319, 0.7284], ["Y", 0.2323, 0.5878, 0.23], ["Y", 0.7337, 0.3805, 0.4535], ["O", 0.0137, 0.7031, 0.9943], ["O", 0.4168, 0.5223, 0.8823], ["O", 0.7856, 0.0903, 0.7917], ["O", 0.9064, 0.5879, 0.7838], ["Y", 0.955, 0.8166, 0.1407], ["Y", 0.6609, 0.9699, 0.0516], ["Y", 0.0897, 0.1047, 0.227], ["Y", 0.9824, 0.7421, 0.6875], ["O", 0.1421, 0.6062, 0.745], ["O", 0.1119, 0.4948, 0.3839], ["O", 0.9018, 0.1776, 0.4756], ["O", 0.3607, 0.1722, 0.5407], ["O", 0.5717, 0.9014, 0.8949], ["O", 0.3898, 0.6168, 0.5727], ["O", 0.2609, 0.3743, 0.8675], ["O", 0.1499, 0.2099, 0.3758], ["O", 0.715, 0.2005, 0.3729], ["Y", 0.4079, 0.943, 0.7583], ["Y", 0.6611, 0.7174, 0.227], ["B", 0.3772, 0.4125, 0.8496], ["Y", 0.9888, 0.4113, 0.1706], ["O", 0.9846, 0.9492, 0.2771], ["O", 0.0489, 0.6936, 0.5143], ["O", 0.2901, 0.6915, 0.0695], ["O", 0.5287, 0.3269, 0.4279], ["O", 0.3858, 0.1993, 0.2325], ["O", 0.8264, 0.5532, 0.5299], ["Y", 0.4653, 0.7382, 0.0057], ["Y", 0.1305, 0.8238, 0.3816], ["O", 0.0024, 0.2246, 0.8609], ["Y", 0.3271, 0.3, 0.39], ["Y", 0.7656, 0.4734, 0.7094], ["Y", 0.85, 0.2552, 0.9844], ["Y", 0.5847, 0.2442, 0.1882], ["O", 0.1093, 0.1752, 0.639], ["O", 0.1751, 0.4233, 0.1342], ["O", 0.4827, 0.9773, 0.4162], ["O", 0.8211, 0.8277, 0.6109]]}, "structure_after_r2scan": {"lattice_angstrom": [[11.26, 0.228, 0.118], [0.228, 11.468, 0.249], [0.118, 0.249, 11.343]], "sites_fractional": [["B", 0.7387, 0.484, 0.2044], ["Y", 0.2985, 0.2872, 0.0713], ["B", 0.7897, 0.15, 0.4542], ["Y", 0.4201, 0.0022, 0.2465], ["Y", 0.8381, 0.6393, 0.9547], ["O", 0.9369, 0.4461, 0.9802], ["O", 0.4816, 0.3239, 0.0439], ["Y", 0.9113, 0.1919, 0.6901], ["O", 0.2993, 0.9051, 0.6032], ["O", 0.6864, 0.1619, 0.0083], ["O", 0.7229, 0.3906, 0.1336], ["O", 0.2278, 0.3835, 0.5659], ["O", 0.234, 0.9779, 0.3295], ["Y", 0.8718, 0.9203, 0.4402], ["O", 0.7721, 0.8065, 0.0881], ["O", 0.0396, 0.9323, 0.5195], ["O", 0.5173, 0.8545, 0.1492], ["O", 0.4473, 0.3246, 0.7809], ["Y", 0.1223, 0.0734, 0.9075], ["O", 0.7215, 0.3617, 0.8702], ["Y", 0.0474, 0.4447, 0.8164], ["O", 0.2896, 0.0796, 0.814], ["B", 0.9721, 0.8808, 0.888], ["O", 0.0613, 0.701, 0.2508], ["Y", 0.9393, 0.5969, 0.3782], ["O", 0.8069, 0.7609, 0.3577], ["Y", 0.6995, 0.7018, 0.526], ["Y", 0.2846, 0.2427, 0.6961], ["O", 0.9767, 0.9519, 0.9841], ["O", 0.8252, 0.5659, 0.175], ["O", 0.3641, 0.4763, 0.3182], ["O", 0.3699, 0.7671, 0.8361], ["O", 0.08, 0.8675, 0.8236], ["Y", 0.6273, 0.2112, 0.8015], ["O", 0.5543, 0.0676, 0.6908], ["Y", 0.205, 0.5753, 0.5431], ["Y", 0.4143, 0.8071, 0.4863], ["Y", 0.5489, 0.1274, 0.5027], ["O", 0.28, 0.7076, 0.3847], ["O", 0.5994, 0.056, 0.2019], ["Y", 0.0478, 0.334, 0.4847], ["O", 0.7488, 0.0505, 0.5146], ["O", 0.6583, 0.6011, 0.8411], ["O", 0.9059, 0.4047, 0.3513], ["O", 0.7253, 0.292, 0.6408], ["Y", 0.5881, 0.4649, 0.9763], ["Y", 0.1944, 0.0485, 0.5191], ["Y", 0.7053, 0.927, 0.7342], ["O", 0.6112, 0.5363, 0.5998], ["O", 0.5555, 0.8028, 0.6416], ["Y", 0.4942, 0.5243, 0.4362], ["O", 0.9566, 0.3794, 0.6676], ["O", 0.6686, 0.5039, 0.3041], ["Y", 0.1943, 0.7034, 0.9016], ["O", 0.2024, 0.1184, 0.0715], ["O", 0.9667, 0.234, 0.1451], ["O", 0.8702, 0.8371, 0.8444], ["O", 0.559, 0.7038, 0.3948], ["O", 0.5867, 0.6182, 0.0818], ["Y", 0.4916, 0.6341, 0.7306], ["Y", 0.2339, 0.5881, 0.2295], ["Y", 0.7387, 0.3781, 0.4573], ["O", 0.0152, 0.6995, 0.9954], ["O", 0.4117, 0.5086, 0.8718], ["O", 0.784, 0.0852, 0.7901], ["O", 0.906, 0.5935, 0.7802], ["Y", 0.9538, 0.8178, 0.137], ["Y", 0.664, 0.9711, 0.0462], ["Y", 0.0906, 0.1059, 0.2334], ["Y", 0.9866, 0.7476, 0.6854], ["O", 0.1444, 0.607, 0.7426], ["O", 0.1143, 0.4947, 0.384], ["O", 0.8951, 0.1944, 0.4841], ["O", 0.3552, 0.1646, 0.5378], ["O", 0.5718, 0.9064, 0.893], ["O", 0.3856, 0.6184, 0.5762], ["O", 0.2563, 0.3669, 0.8661], ["O", 0.1498, 0.2111, 0.3759], ["O", 0.715, 0.2028, 0.3729], ["Y", 0.4114, 0.941, 0.7513], ["Y", 0.659, 0.715, 0.2264], ["B", 0.3735, 0.402, 0.8409], ["Y", 0.9917, 0.4138, 0.1689], ["O", 0.9844, 0.9487, 0.2709], ["O", 0.0442, 0.6934, 0.5099], ["O", 0.2917, 0.6937, 0.0676], ["O", 0.5247, 0.3262, 0.4435], ["O", 0.3936, 0.2009, 0.2366], ["O", 0.8235, 0.5481, 0.5259], ["Y", 0.4672, 0.7521, 0.007], ["Y", 0.1278, 0.8241, 0.3764], ["O", 0.001, 0.2217, 0.867], ["Y", 0.327, 0.3039, 0.3905], ["Y", 0.768, 0.4771, 0.7131], ["Y", 0.8501, 0.2628, 0.9909], ["Y", 0.5923, 0.237, 0.1847], ["O", 0.1068, 0.1725, 0.6388], ["O", 0.1824, 0.4228, 0.1384], ["O", 0.4859, 0.9747, 0.4181], ["O", 0.8171, 0.8227, 0.606]]}, "run_times": ["r²SCAN and HSE06 on the channel's crystal in our DFT code (8 atoms): 8 s on 16 vCPUs (Intel Xeon).", "melt, quench and vibrations of the glass with PET-MAD, 6 runs (100 atoms): 1,810 to 1,949 s each on 4 vCPUs (AMD EPYC).", "r²SCAN relaxation of the glass in our DFT code, 6 runs (100 atoms): 137 to 576 s each on 16 vCPUs (Intel Xeon).", "levels of the glass in our DFT code, once with HSE06 and twice with dielectric-dependent PBE0, 6 runs (100 atoms): 255 to 721 s each on 16 vCPUs (Intel Xeon).", "melt and quench of the insulator on the channel with PET-MAD, 10 runs (275 atoms): 1,012 to 1,411 s each on 16 vCPUs (AMD EPYC, Intel Xeon).", "r²SCAN relaxation of the stack in our DFT code, 10 runs (371 atoms): 254 to 728 s each on 16 vCPUs (Intel Xeon)."]}